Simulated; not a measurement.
{"formula": "LaPdF6", "space_group": "P-1", "property": "orbital make-up of the electronic states", "method": {"name": "r²SCAN, with Löwdin's projections of the states", "program": "our DFT code", "known_error": "In our tests on 61 crystals, our DFT code and VASP agreed within 0.05 eV on a centre and 1 point on a share nine times in ten, but another choice of orbitals often changes a share by 10 to 60% of itself, and typically moves a centre by 0.1 eV, or by 0.3 for an early metal's d and 0.7 for a metal's p."}, "notes": ["Our DFT code projects the states on free atoms' orbitals, made orthogonal by Löwdin's method, and our own script averages over energy, so counts and shares are approximate.", "A shell's centre is the mean energy of the middle 80% of its filled states, over all its element's atoms, and its marks are the means around their 10% and 90% points. Its count includes its share of the bonds, so a formally empty shell has one too.", "What a shell has below the lowest energy that is counted, as in the 2s bands of N, O and F, is left out, so its count can be short.", "Energies are from the valence-band top, and states are counted down to −12 eV. A shell may have gaps between its marks, so its centre is a mean and needn't be a level. Weight in a distant band can pull a mark far out, and the centre too.", "The shares of the highest filled and the lowest empty state are means over any states that are degenerate with them. Those within 0.3 eV can differ, since a flatter band nearby can outweigh that state.", "The rest of the states lies in shells that aren't named, such as most elements' outer s, or in no orbital, as between the atoms. Most metals' empty p shells aren't projected on, so their neighbours' counts and shares take in part of that weight.", "The d shell of La is wide enough to take in part of the neighbours' states, so its weight in the filled states can be too high.", "The f shell of La is empty in the free atom, so its count is mixed in from other states, and its weight in the filled states depends much on the projection.", "The remaining notes are on the crystal's structure and ground state.", "r²SCAN can choose the wrong magnetic order, or give one to a crystal that really has none."], "caution": "The crystal's structure or ground state is in some doubt; see the notes after the results.", "values": {"filled_shells": {"La 5d": {"electrons_per_atom": 0.8, "centre_eV": -4.05, "lower_mark_eV": -5.7, "upper_mark_eV": -2.0}, "La 4f": {"electrons_per_atom": 0.2, "centre_eV": -3.21, "lower_mark_eV": -4.9, "upper_mark_eV": -1.5}, "Pd 4d": {"electrons_per_atom": 7.9, "centre_eV": -2.69, "lower_mark_eV": -5.8, "upper_mark_eV": -0.5}, "F 2p": {"electrons_per_atom": 5.5, "centre_eV": -3.39, "lower_mark_eV": -5.3, "upper_mark_eV": -1.7}}, "shares_within_0.3_eV_of_the_valence_band_top_percent": {"Pd 4d": 50, "F 2p": 44, "La 5d": 1, "La 4f": 1, "the rest": 5}, "shares_within_0.3_eV_of_the_conduction_band_bottom_percent": {"Pd 4d": 59, "F 2p": 34, "La 5d": 1, "La 4f": 1, "the rest": 5}, "shares_of_the_highest_filled_state_percent": {"Pd 4d": 49, "F 2p": 46, "La 5d": 1, "the rest": 4}, "shares_of_the_lowest_empty_state_percent": {"Pd 4d": 59, "F 2p": 34, "La 5d": 2, "La 4f": 1, "the rest": 5}}, "structure": {"cell": {"a": 4.288, "b": 4.801, "c": 5.583, "alpha": 80.09, "beta": 73.48, "gamma": 89.87}, "sites": [["La", "1a", 0, 0, 0], ["Pd", "1h", 0.5, 0.5, 0.5], ["F", "2i", 0.1421, 0.6061, 0.772], ["F", "2i", 0.2223, 0.1691, 0.5341], ["F", "2i", 0.4336, 0.7698, 0.1549]], "relaxed_in": "r²SCAN", "starting_structure": "a calculated one from the Alexandria database"}, "ground_state": {"method": "r²SCAN", "program": "our DFT code", "energy_above_hull_meV_per_atom": 75, "magnetic_order": "antiferromagnetic"}, "notes_on_the_results": {"notes": ["The remaining notes are on the crystal's structure and ground state.", "The crystal's relaxation moved far from the starting structure.", "Without a U, the gap in r²SCAN of a compound with moments on an open d shell can be several times too narrow."]}, "run_times": {"this_property": ["Our DFT code, r²SCAN single point with density of states (16 atoms, 108 k-points, 936-point k-mesh for the density of states, spin-polarised): 47 s on 16 vCPUs (AMD EPYC)."]}}